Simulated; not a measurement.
{"formula": "MgZn7Se8", "space_group": "F-43m", "property": "spin–orbit splittings at the band edges", "method": {"name": "r²SCAN with spin–orbit coupling", "program": "dft", "known_error": "In our tests on 11 semiconductors with no atom heavier than tellurium, r²SCAN's split-off energies were typically 5% under the measured ones (in Carrier and Wei, arXiv:cond-mat/0403409), while its gaps are usually too narrow, and its spin splittings have had only one test against measurement (Sakano et al., arXiv:1205.3005)."}, "notes": ["The bands, and so the gap, were made self-consistent with spin–orbit coupling, with no atom moved.", "The remaining notes are on the crystal's structure and ground state.", "The gap in r²SCAN is typically 20 to 30% too narrow, by our tests."], "values": {"r²SCAN_gap_without_the_coupling_eV": 1.95, "r²SCAN_gap_with_the_coupling_eV": 1.83, "valence_top_at": "Γ", "conduction_bottom_at": "Γ", "valence_split_off_energy_eV": 0.37, "valence_spin_splitting_meV": 0, "conduction_spin_splitting_meV": 0, "conduction_spin_splitting_coefficient_α_eV_Å": "under 0.05"}, "structure": {"cell": {"a": 11.402}, "sites": [["Mg", "4a", 0, 0, 0], ["Zn", "4b", 0.5, 0.5, 0.5], ["Zn", "24g", 0, 0.25, 0.25], ["Se", "16e", 0.128, 0.128, 0.128], ["Se", "16e", 0.6251, 0.6251, 0.6251]], "relaxed_in": "r²SCAN", "starting_structure": "an ordered model of a disordered alloy, made by putting other elements into a structure from the Materials Project or the Crystallography Open Database and relaxing it with the learned potential PET-OMat"}, "ground_state": {"method": "r²SCAN", "program": "dft", "energy_above_hull_meV_per_atom": 9, "magnetic_order": "none"}, "notes_on_the_results": {"notes": ["Without the coupling, the valence edge at Γ is a threefold level. With it, the edge there is fourfold, counting spins, and a twofold level lies 371 meV lower, which is the split-off energy.", "Without the coupling, the conduction edge isn't a threefold level that lies clear of the other bands, so it gets no split-off energy.", "Spins at the valence edge: the band's two branches lie within 1 meV of each other. At Γ the level is fourfold, or nearly, so no one linear coefficient describes it.", "Spins at the conduction edge: the band's two branches lie within 1 meV of each other. Near Γ they have no splitting that is linear in k, or one with a coefficient under 0.05 eV Å."]}, "run_times": {"this_property": ["r²SCAN+SOC single point with band energies (16 atoms, 3×3×3 k-mesh, with a search for the band edges over many further k-points): 48 s on 16 vCPUs (AMD EPYC)."]}}